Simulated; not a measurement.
{"property": "capture of carriers at a defect's level", "host": "zinc-blende InP", "formula": "InP", "space_group": "F-43m", "defect": "Nb on a site of In", "symbol": "Nb_In", "level": "(+2/+1)", "series": ["Capture at the levels of Nb_In in zinc-blende InP", "Capture at the (+2/+1) level of Nb_In in zinc-blende InP, alone and with a neighbouring defect", "Capture at the (+2/+1) level of defects on a site of In in zinc-blende InP", "Capture at the (+2/+1) level of Nb on a cation's site, in several hosts"], "method": "Every value is calculated by DFT, and not measured, in our plane-wave PAW DFT code. Each is under its method's name: the screened hybrid HSE06; DD-r²SCAN, which is r²SCAN with a share of 1/ε∞ = 0.103 of unscreened exact exchange; the middle-range hybrid HISS; or plain r²SCAN, whose gap is too narrow. The cell has 216 sites, on r²SCAN's lattice, with one mean-value k-point and smooth cutoffs centred on 300 eV (HSE06 and HISS) and 360 eV (DD-r²SCAN and r²SCAN). Each charge's start came from a search of many sites, shapes and spins in r²SCAN and HSE06. HSE06 relaxed those starts. To find two states that a downhill path joins, one charge's structure is then given the other charge and relaxed. Each method relaxed both states at those spins, and followed each along the line through the minima, with closed shells kept unpolarised. Lower electronic states were searched for at both minima's structures, and not at the other points. The points take a looser SCF tolerance than the default, which moved a test's energy by under 0.2 meV. Where the carrier leaves its orbital on the defect, the difference of the two curves is extended as a straight line. Levels have Kumagai and Oba's correction (Phys. Rev. B 89, 195205), and count from that method's own band edges. The ions beyond the cell are added, as a second vibration that a point charge displaces, to the relaxation energies, Huang–Rhys factors, light, barriers and cross-sections. Cross-sections follow Alkauskas, Yan and Van de Walle (Phys. Rev. B 90, 075202), on each method's anharmonic curves. All take HSE06's electron–phonon coupling with the bands within 26 meV of the edge, uncorrected for the cell's charge, and a point charge's Sommerfeld factor at HSE06's harmonic mean mass. That analysis is by our own code. There is no spin–orbit coupling, dispersion term, vibrational entropy or narrowing of the gap by vibrations.", "lab_check": {"result": "This kind missed most of the marks that were set before it was compared with measurements. Only its levels passed. The figures are HSE06's, mostly for Si, Ge and GaN, and no gate oxide or silicon nitride was checked.", "levels": "Passed in HSE06 and DD-r²SCAN, and missed in the other two. 55 of 57 were found, and missed by 0.13 eV on average (10% of the gap), and by up to 0.67. DD-r²SCAN's missed by 0.13, HISS's by 0.18 and r²SCAN's by 0.28. Differences within a host missed by 0.14 eV, which is 90% of their mean size, though those over 0.2 eV had the right sign in 93% of pairs. The only three in oxides (Ga₂O₃ and ZnO) were all about 0.4 eV too shallow (34 to 71% of their depth). HSE06's gaps of GaN and AlN are 8% too narrow, and the other hybrids' 5 to 16% too wide. Oxides' gaps may be further off.", "relaxation_energies": "Missed. 20 were too large by 0.17 eV on average (53% of the measured mean), as an offset and not a factor, and the other hybrids' were larger still. In GaN about 0.07 eV of that comes from how the measured ones are defined. Changes within a host were good to 28%, and those over 0.1 eV had the right sign in 96% of pairs. Ten phonon energies were 37% too low, largely as they leave out the ions beyond the cell.", "light": "Missed. All 16 energies were too low, by 0.45 eV on average (17%; DD-r²SCAN's missed by 12% and HISS's by 11%) and by up to 1.3 in ZnO, though changes over 0.2 eV within a host all had the right sign. Ten widths in GaN were within 11% on average, but their order was unreliable.", "cross_sections": "Missed badly. 30 of 44 got a value. The 16 that release under three times their relaxation energy were off by a median factor of 10, and by up to 10⁵. The other 14 were off by a median factor of about 6,000, and by up to 10¹⁰ or more, nearly all too low, as were all 7 at attractive centres.", "barriers": "Missed. The cross-sections' own had a value for only 11, which missed by 0.02 eV on average, or as much as their size. Of the 16 classical barriers on the curves, 8 were under 0.1 eV, and the rest were 0.12 to 2.3 eV. So a high barrier or a small cross-section here doesn't show that the real capture is slow."}, "known_error": "A random sample, of 69 levels of 25 defects, was repeated in HSE06 in a cell about twice as large, at one k-point. In gaps over 2 eV the levels moved by 0.3% of the gap on average, the relaxation energies by 1.5% of their mean and the barriers by 5% of theirs. In narrower gaps those were 1.3%, 7% and 27%, the last mostly in a few cases. Cross-sections typically moved under twofold, but at worst by over 10⁵ (in Ge). By the later, fuller set of those repeats, about one in nine distances between the minima, and one in seven Huang–Rhys factors, moved by 10% or more. Searching 26 crossings in all coordinates changed their barriers by about 20% of their mean, and lowered 5 by over 0.1 eV. In a small cell, VASP's HSE06 repeated 172 sums of the two relaxation energies to 0.3% of their mean in the wider gaps, and to 0.5% in the narrower. In one more it ended in another electronic state, and was 55% higher. A barrier that rests on an extended curve is rough. Searching 47 defects again, with three times the random moves, found a state that was over 0.1 eV lower at 5 of their 154 stable charges (3%), all in oxides.", "definitions": "Q is the mass-weighted distance along the straight line from the higher charge's minimum (x = 0) to the lower's (x = 1). A charge's relaxation energy is its energy at the other's structure above its own minimum. Its phonon energy is from the cell's curvature along Q about that minimum, and its Huang–Rhys factor counts the phonons in its relaxation. A barrier on the curves is the least classical energy at which the two states meet, with the carrier at its band's edge. Tunnelling or a crossing off the line can make a real activation energy far lower, and a repulsive centre's field adds to it. Marcus's is (released − λ)²/4λ, for the mean relaxation energy λ, where the two are within twofold. A capture is inverted if it releases more than the final charge's relaxation energy. Light's energies are vertical ones, between the level and that band's edge. They're given where they lie in the gap and both charges keep the carrier on the defect, and don't show that it glows. A width is at half height, for a Gaussian. It takes one vibration along the line for all those in the cell, and so is narrower than they would give wherever soft and stiff ones both take part. A cross-section is for direct capture by many phonons alone, into one final structure, and is the coefficient over √(3kT/m), with the density-of-states mass. It leaves out capture through excited or hydrogen-like states, other vibrations, Auger capture and light, so a real one can be far larger. The carrier is taken to be in its band, though many oxides trap holes by themselves. A host's atom between the sites, with an empty site beside it, has sometimes just swung aside by about 1 Å, with its bonds whole. A small v is a vacancy.", "notes_with_values_in_HSE06_unless_they_name_another_method": ["Some of these results are doubtful; see the notes after them."], "band_gap_eV": {"HSE06": 1.35, "DD-r²SCAN": 1.48, "HISS": 1.73, "r²SCAN": 1.03}, "level_above_valence_band_eV": {"HSE06": 0.25, "DD-r²SCAN": 0.29, "HISS": 0.2, "r²SCAN": 0.16}, "distance_between_the_minima_u½Å": {"HSE06": 1.5, "DD-r²SCAN": 1.46, "HISS": 1.6, "r²SCAN": 1.37}, "longest_move_of_an_atom_Å": {"HSE06": 0.05, "DD-r²SCAN": 0.05, "HISS": 0.06, "r²SCAN": 0.05}, "part_of_each_relaxation_energy_from_ions_beyond_the_cell_eV": 0.03, "states": [{"charge": 2, "net_spin_μB": 0, "structure_in_HSE06": "One Nb lies on a 4-fold site of In, with 4 P at 2.40 to 2.41 Å.", "relaxation_energy_eV": {"HSE06": 0.17, "DD-r²SCAN": 0.16, "HISS": 0.21, "r²SCAN": 0.13}, "phonon_energy_meV": {"HSE06": 23, "DD-r²SCAN": 23, "HISS": 24, "r²SCAN": 22}, "Huang_Rhys_factor": {"HSE06": 6.8, "DD-r²SCAN": 6.5, "HISS": 8.1, "r²SCAN": 5.5}}, {"charge": 1, "net_spin_μB": 1, "structure_in_HSE06": "One Nb lies on a 4-fold site of In, with 4 P at 2.45 Å.", "relaxation_energy_eV": {"HSE06": 0.17, "DD-r²SCAN": 0.16, "HISS": 0.21, "r²SCAN": 0.13}, "phonon_energy_meV": {"HSE06": 23, "DD-r²SCAN": 23, "HISS": 25, "r²SCAN": 22}, "Huang_Rhys_factor": {"HSE06": 6.7, "DD-r²SCAN": 6.4, "HISS": 8.0, "r²SCAN": 5.5}}], "electron_capture": {"reaction": "Nb_In(+2) + e⁻ → Nb_In(+1)", "centre": "attractive", "energy_released_eV": {"HSE06": 1.1, "DD-r²SCAN": 1.18, "HISS": 1.53, "r²SCAN": 0.87}, "barrier_rests_on_an_extended_curve_in": "HSE06, DD-r²SCAN, HISS and r²SCAN", "barrier_on_the_curves_eV": {"HSE06": 1.35, "DD-r²SCAN": 1.62, "HISS": 2.14, "r²SCAN": 1.02}, "Marcus's_barrier_eV": {"HSE06": 1.3, "DD-r²SCAN": 1.66, "HISS": 2.11, "r²SCAN": 1.02}, "emitted_light_eV": {"HSE06": 0.93, "DD-r²SCAN": 1.03, "HISS": 1.33, "r²SCAN": 0.74}, "its_width_at_0_K_eV": {"HSE06": 0.15, "DD-r²SCAN": 0.15, "HISS": 0.17, "r²SCAN": 0.14}, "absorbed_light_that_frees_the_carrier_eV": {"HSE06": 1.26, "DD-r²SCAN": 1.34, "r²SCAN": 1.0}, "doubts_on_the_cross_section": "In HSE06 the capture releases over three times its relaxation energy, where one vibration gives far too little, and other routes usually take over. The coupling along the line is very weak, as it is where symmetry forbids it, so other vibrations, or a band just past the edge, may carry the capture. An attractive centre often captures much faster through its hydrogen-like states.", "direct_multiphonon_cross_section_at_300_K_cm²": {"HSE06": "under 1e-24", "DD-r²SCAN": "under 1e-24", "HISS": "under 1e-24", "r²SCAN": "under 1e-24"}, "in_HSE06": {"coupling_eV_per_u½Å": 0.0, "coupling_taken_at": "Nb_In(+1)", "Sommerfeld_factor_at_300_K": 7.3}}, "hole_capture": {"reaction": "Nb_In(+1) + h⁺ → Nb_In(+2)", "centre": "repulsive", "energy_released_eV": {"HSE06": 0.25, "DD-r²SCAN": 0.29, "HISS": 0.2, "r²SCAN": 0.16}, "barrier_on_the_curves_eV": {"HSE06": 0.01, "DD-r²SCAN": 0.03, "HISS": 0.0, "r²SCAN": 0.0}, "Marcus's_barrier_eV": {"HSE06": 0.01, "DD-r²SCAN": 0.03, "HISS": 0.0, "r²SCAN": 0.0}, "emitted_light_eV": {"HSE06": 0.08, "DD-r²SCAN": 0.14}, "absorbed_light_that_frees_the_carrier_eV": {"HSE06": 0.42, "DD-r²SCAN": 0.45, "HISS": 0.4, "r²SCAN": 0.29}, "doubts_on_the_cross_section": "The coupling along the line is very weak, as it is where symmetry forbids it, so other vibrations, or a band just past the edge, may carry the capture. The coupling is that of one of several orbitals of nearly the same energy, so the carrier's own may differ.", "direct_multiphonon_cross_section_at_300_K_cm²": {"HSE06": 6.4e-20, "DD-r²SCAN": 4.1e-20, "HISS": 6.1e-20, "r²SCAN": 6.7e-20}, "its_range_among_the_hybrids_in_decades": 0.2, "in_HSE06": {"coupling_eV_per_u½Å": 0.0001, "coupling_taken_at": "Nb_In(+2)", "Sommerfeld_factor_at_300_K": 0.081, "coefficient_at_300_K_cm³_per_s": 9e-13, "cross_section_cm²": {"150 K": 3.2e-20, "450 K": 7.8e-20}, "its_activation_energy_near_300_K_eV": 0.02}}, "agreement_between_methods": {"the_level_lies": {"in the gap's lower half": "HSE06, DD-r²SCAN, HISS and r²SCAN"}, "the_lower_barrier_on_the_curves_is": {"the hole's": "HSE06, DD-r²SCAN, HISS and r²SCAN"}, "the_electron's_capture_is": {"inverted": "HSE06, DD-r²SCAN, HISS and r²SCAN"}, "the_hole's_capture_is": {"inverted": "HSE06, DD-r²SCAN and r²SCAN", "not inverted": "HISS"}, "range_of_λ_among_the_hybrids_as_percent_of_its_mean": 28}, "atoms_in_HSE06": {"orbital_that_takes_the_carrier": "By Löwdin's projections at x = 0.5 and one k-point, which can make like atoms differ, it has 65% on Nb1 (mostly d), and 2% on the half of the atoms that is furthest from the defect.", "bonds_and_near_distances_that_change_most_Å_from_+2_to_+1": ["In6–P1 2.662 → 2.604", "P1–In5 2.662 → 2.605", "In2–P3 2.658 → 2.603", "In1–P4 2.657 → 2.603", "In3–P2 2.656 → 2.603", "In4–P2 2.656 → 2.603"], "columns": "atom | place at x = 0, in Å from the defect's middle | move to x = 1, in Å | moments at x = 0 and 1, in μB | Bader charges likewise", "nearest_atoms": ["Nb1 | 0.00 0.00 0.00 | 0.00 0.00 0.00 | 0.00 0.78 | 1.60 1.51", "P1 | -1.39 1.39 -1.39 | -0.01 0.05 -0.01 | 0.00 0.01 | -1.05 -1.07", "P2 | 1.39 1.40 1.39 | 0.01 0.04 0.01 | 0.00 0.01 | -1.05 -1.07", "P3 | -1.40 -1.39 1.39 | -0.01 -0.04 0.01 | 0.00 0.01 | -1.05 -1.07", "P4 | 1.39 -1.39 -1.40 | 0.01 -0.04 -0.01 | 0.00 0.01 | -1.05 -1.07", "In1 | 2.96 -2.97 0.04 | -0.01 0.01 -0.02 | 0.00 0.01 | 0.99 0.98", "In2 | 0.04 -2.97 2.97 | -0.02 0.01 -0.01 | 0.00 0.01 | 0.99 0.98", "In3 | 2.97 2.98 -0.05 | -0.01 -0.01 0.02 | 0.00 0.01 | 0.99 0.98", "In4 | -0.05 2.98 2.97 | 0.02 -0.01 -0.01 | 0.00 0.01 | 0.99 0.98", "In5 | 0.04 2.98 -2.98 | -0.02 -0.01 0.01 | 0.00 0.01 | 0.99 0.98", "In6 | -2.98 2.98 0.04 | 0.01 -0.01 -0.02 | 0.00 0.01 | 0.99 0.98"]}, "curves_in_HSE06": {"columns": "x | Q in u½Å | the cell's energy in eV above its own minimum, of Nb_In(+2) | of Nb_In(+1). Brackets mark a point that the curve leaves out, as one charge's electrons are changing their state there or before it, and a dash one that wasn't obtained.", "points": ["-4.42 | -6.62 | 2.598 | –", "-3.23 | -4.84 | 1.398 | –", "-2.10 | -3.15 | 0.597 | (1.234)", "-1.01 | -1.51 | 0.138 | 0.551", "0.00 | 0.00 | 0.000 | 0.139", "0.25 | 0.37 | 0.009 | 0.079", "0.50 | 0.75 | 0.034 | 0.035", "0.75 | 1.12 | 0.078 | 0.009", "1.00 | 1.50 | 0.139 | 0.000", "2.00 | 2.99 | 0.559 | 0.144", "3.02 | 4.53 | 1.299 | 0.609", "4.04 | 6.05 | 2.353 | 1.411", "5.08 | 7.62 | (3.771) | 2.613"]}, "host_crystal": {"primitive_cell_Å": ["2.9534 -2.9534 0.0000", "-2.9534 0.0000 -2.9533", "2.9534 2.9534 0.0000"], "supercell_matrix": [[-3, -6, -3], [-3, 0, 3], [-3, 0, -3]], "nearest_image_Å": 17.7, "means_over_directions_in_r²SCAN": {"optical_permittivity": 9.74, "static_permittivity": 12.7, "mean_longitudinal_optical_phonon_meV": 42}, "masses_of_one_band_and_valley_in_HSE06": {"electron": {"density_of_states": 0.081, "harmonic_mean": 0.081}, "hole": {"density_of_states": 0.68, "harmonic_mean": 0.17}}}, "notes_on_the_results": {"notes_with_values_in_HSE06_unless_they_name_another_method": ["In this host bonds that should be equal can come out slightly unequal. "]}, "run_times": ["HSE06 relaxation and search for lower electronic states in our DFT code, 3 runs (216 atoms): 29 to 83 s each on one H100.", "HSE06 in our DFT code: both charges' relaxations, the points of both curves, and the searches for lower electronic states (216 atoms): 361 s on one H100.", "HSE06 relaxation of the perfect supercell, and band edges in the primitive cell, in our DFT code (216 atoms): 16 s on one H200.", "HSE06 electron–phonon couplings with the band edges in our DFT code (216 atoms): 273 s on one H100.", "DD-r²SCAN in our DFT code: both charges' relaxations, the points of both curves, and the searches for lower electronic states (216 atoms): 514 s on one H100.", "DD-r²SCAN relaxation of the perfect supercell, and band edges in the primitive cell, in our DFT code (216 atoms): 21 s on one H200.", "HISS in our DFT code: both charges' relaxations, the points of both curves, and the searches for lower electronic states (216 atoms): 404 s on one H100.", "HISS relaxation of the perfect supercell, and band edges in the primitive cell, in our DFT code (216 atoms): 27 s on one H200.", "r²SCAN in our DFT code: both charges' relaxations, the points of both curves, and the searches for lower electronic states (216 atoms): 2,967 s on 32 vCPUs (AMD EPYC 9755).", "r²SCAN relaxation of the perfect supercell, and band edges in the primitive cell, in our DFT code (216 atoms): 27 s on 32 vCPUs (AMD EPYC)."]}